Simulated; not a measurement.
{"formula": "La2MgZrO6", "space_group": "P2_1/c", "property": "quasiparticle band gap", "method": {"name": "G₀W₀ from r²SCAN with the DFT code's correction for the incomplete basis and the self-energy's off-diagonal terms, without phonons or spin–orbit coupling, but for the values that name the coupling", "program": "The DFT code, with the basis correction and the off-diagonal terms from", "known_error": "In our tests on 3 compounds of La or Th, G₀W₀ from r²SCAN with the basis correction and the off-diagonal terms missed 3 measured band gaps by 0.4 eV on average (by 7% in the median) and by 0.6 at worst, and was always too wide. Spin–orbit coupling was included in those tests."}, "notes": ["For the gap with spin–orbit coupling, each band edge is moved as the coupling moves it in r²SCAN.", "Excitons absorb light below this gap: by some tens of meV in a covalent semiconductor, by up to several tenths of an eV in an oxide, and by 1 to 4 eV where molecular ions or separate groups, such as NO₂⁻ or VO₄³⁻, hold them.", "Coordinates of k are in the reciprocal axes of the conventional cell."], "caution": "Some of these results are doubtful; see the notes after them.", "structure": {"cell": {"a": 5.671, "b": 5.784, "c": 9.856, "beta": 124.85}, "sites": [["La", "4e", 0.2377, 0.0435, 0.7488], ["Mg", "2a", 0, 0, 0], ["Zr", "2d", 0.5, 0, 0.5], ["O", "4e", 0.1548, 0.2035, 0.4498], ["O", "4e", 0.2432, 0.7061, 0.4471], ["O", "4e", 0.348, 0.0315, 0.2507]], "relaxed_in": "r²SCAN", "starting_structure": "a calculated one from the Alexandria database"}, "values": {"band_gap_eV": 6.55, "gap_type": "direct, or nearly so", "valence_top_at": "zone-boundary point k = (0.5, 0, 0)", "conduction_bottom_at": "zone-boundary point k = (0.5, 0, 0)", "least_direct_gap_eV": 6.55, "numerical_error_eV": 0.37, "quasiparticle_weight_at_valence_top": 0.77, "quasiparticle_weight_at_conduction_bottom": 0.8, "gap_between_the_same_states_in_r²SCAN_eV": 4.81, "gap_between_the_same_states_with_bare_exchange_eV": 16.8, "band_gap_with_spin_orbit_eV": 6.55, "least_direct_gap_with_spin_orbit_eV": 6.55}, "ground_state": {"method": "r²SCAN", "program": "dft", "energy_above_hull_meV_per_atom": 4, "band_gap_eV": 4.79, "magnetic_order": "none"}, "notes_on_the_results": {"notes": ["Other k-points, in another valley or along a flat band, lie so near an edge in energy that whether the gap is direct is too close to tell. Taken at face value, the valence band is 0.01 eV lower at the zone-boundary point k = (0, 0.5, 0) than at the zone-boundary point k = (0.5, 0, 0), and the conduction band is 0.10 eV higher at a point near k = (0.3, 0.1, 0.07) than at the zone-boundary point k = (0.5, 0, 0).", "In r²SCAN the conduction-band bottom is at Γ, where G₀W₀'s band is too near its own bottom to tell which is lower.", "On 24 k-points, with the screening and the empty bands cut off at 100 eV, G₀W₀'s gap is an unconverged 6.88 eV between the two states that form the edges with the basis correction, but before the bands mix. Extrapolating the mesh, from 8 and 24 points, changes that by 0.00 eV. The DFT code's own correction for the incomplete basis, taken from two further runs on that finer mesh, one without it and one with it and with the program's own choice of bands and screening cutoff, changes it by +0.05 eV. The self-energy's off-diagonal terms, which let the bands mix, are from one more run on that mesh, with more bands, and change the gap by −0.39 eV. An edge lies between the mesh's points, where the correction is interpolated. The numerical error is about ±0.37 eV, mostly from interpolating between the mesh's k-points. The basis's share of that error isn't measured for this crystal, but is taken as 40% of the correction, and at least 0.25 eV. That of the mixing is taken as 1% of the gap.", "r²SCAN can mix the empty f levels of La with the d levels, which the off-diagonal terms can undo.", "The weights Z, the gaps between the same states and any remark on the bands' order are for the states before they mix.", "The compact f levels of La converge very slowly with the basis in GW, so where they form a band edge, the gap rests on the DFT code's correction for that basis, and may be off by a few tenths of an eV.", "Spin–orbit coupling changes r²SCAN's gap by under 0.02 eV.", "The quasiparticle equation is linearised, but for the off-diagonal terms' effect, which is the difference between its roots with and without them. The weights Z are from the runs without the basis correction.", "The DFT code gives the quasiparticle levels and their correction for the basis, and our own scripts extrapolate them in k-points and interpolate them onto a denser mesh of k-points."]}, "run_times": {"this_property": ["G₀W₀@r²SCAN quasiparticle energies with their ground state (20 atoms, 8 k-points, 682 bands, 100 eV screening cutoff): 63 s on 4 vCPUs (Intel Xeon).", "G₀W₀@r²SCAN quasiparticle energies with their ground state (20 atoms, 24 k-points, 682 bands, 100 eV screening cutoff): 1.7 min on 16 vCPUs (Intel Xeon).", "r²SCAN single point with band energies (20 atoms, 36 k-points, bands at 8 k-points): 15 s on 4 vCPUs (Intel Xeon).", "G₀W₀@r²SCAN quasiparticle energies without the basis correction, with their ground state (20 atoms, 24 k-points, 682 bands, 100 eV screening cutoff): 3.3 min on 4 vCPUs (Intel Xeon).", "G₀W₀@r²SCAN quasiparticle energies with the basis correction, with their ground state (20 atoms, 24 k-points, 517 bands, 101 eV screening cutoff): 3.8 min on 4 vCPUs (Intel Xeon).", "G₀W₀@r²SCAN quasiparticle energies with the basis correction and off-diagonal terms, with their ground state (20 atoms, 24 k-points, 622 bands, 101 eV screening cutoff): 10 min on 4 vCPUs (Intel Xeon).", "r²SCAN+SOC single point with band energies (20 atoms, 36 k-points, with a search for the band edges over many further k-points): 22 s on 16 vCPUs (Intel Xeon).", "Together these used 1.8 vCPU-hours."]}}